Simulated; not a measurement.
{"formula": "Sr2Zn4Ge3Bi", "space_group": "P-4m2", "property": "relaxed structure and formation energy", "method": {"name": "r²SCAN", "program": "dft", "known_error": "On alloys and other crystals with few anions or none in our tests, it missed measured formation enthalpies by 0.05 eV per atom and volumes by 1.5% on average. Its competing phases and elements may have used any of our builds. Put on one zero, their energies agreed within 0.13 meV per atom in nine of ten, but about one magnetic run in fifty ended in another state."}, "notes": ["A learned potential took the relaxation's first steps, and DFT finished it. No distortion of lower symmetry was looked for, except any that an order of spins or orbitals brings, so the crystal may be unstable against one.", "The values with spin–orbit coupling rest on a further run, with no atom moved. All the others leave it out.", "The hull is built from a list of measured and predicted phases of these elements, in the same method. Most of those were relaxed by a learned potential and then loosely by DFT, which in a few left the potential's cell as it was.", "Without spin–orbit coupling, which lowers free atoms of Tl, Pb, Bi and Po, the cohesive energy is too high.", "The states at the Fermi level are averaged over about 0.1 eV.", "A label such as Zn1 counts that element's sites, in the structure's order.", "Our list of phases has no other structure of this formula, so none was compared."], "structure": {"cell": {"a": 4.549, "c": 10.653}, "sites": [["Sr", "2g", 0, 0.5, 0.2352], ["Zn", "1a", 0, 0, 0], ["Zn", "1b", 0.5, 0.5, 0], ["Zn", "2g", 0, 0.5, 0.6462], ["Ge", "1c", 0.5, 0.5, 0.5], ["Ge", "2g", 0, 0.5, 0.8751], ["Bi", "1d", 0, 0, 0.5]], "relaxed_in": "r²SCAN", "before_relaxation": {"source": "a calculated one from the Alexandria database", "space_group": "P-4m2", "cell": {"a": 4.601, "c": 10.791}, "sites": [["Sr", "2g", 0, 0.5, 0.2346], ["Zn", "1a", 0, 0, 0], ["Zn", "1b", 0.5, 0.5, 0], ["Zn", "2g", 0, 0.5, 0.6474], ["Ge", "1c", 0.5, 0.5, 0.5], ["Ge", "2g", 0, 0.5, 0.8763], ["Bi", "1d", 0, 0, 0.5]]}}, "values": {"formation_energy_eV_per_atom": -0.368, "energy_above_hull_meV_per_atom": 70, "cohesive_energy_eV_per_atom": 2.71, "band_gap_eV": 0.0, "states_at_fermi_level_per_eV_per_atom": 0.18, "unenhanced_sommerfeld_coefficient_mJ_per_K2_per_mol_of_atoms": 0.41, "density_g_per_cm3": 6.5, "volume_Å3_per_atom": 22.05, "magnetic_order": "none", "formation_energy_with_spin_orbit_eV_per_atom": -0.359, "band_gap_with_spin_orbit_eV": 0.0, "states_at_fermi_level_with_spin_orbit_per_eV_per_atom": 0.17, "dimensions_of_bonding": 3, "is_polar": false, "nearest_neighbours_Å": {"Zn–Ge": 2.44, "Zn–Bi": 2.76, "Sr–Zn": 3.38}, "neighbours": {"Sr": "8 Zn (4 at 3.38 and 4 at 3.46 Å), 6 Ge (4 at 3.42 and 2 at 3.62 Å) and 2 Bi at 3.62 Å [1 more Ge at 3.84 Å]", "Zn1 and Zn2": "4 Ge at 2.64 Å, 4 Zn at 3.22 Å and 4 Sr at 3.38 Å", "Zn3": "3 Ge (1 at 2.44 and 2 at 2.76 Å), 2 Bi at 2.76 Å and 4 Sr at 3.46 Å", "Ge1": "4 Zn at 2.76 Å, 4 Bi at 3.22 Å and 4 Sr at 3.62 Å [distorted cuboctahedron]", "Ge2": "5 Zn (1 at 2.44 and 4 at 2.64 Å) and 4 Sr at 3.42 Å [1 more Sr at 3.84 Å]", "Bi": "4 Zn at 2.76 Å, 4 Ge at 3.22 Å and 4 Sr at 3.62 Å [distorted cuboctahedron]"}, "lowest_mixture_of_other_formulas": [{"formula": "SrZn2Ge2", "space_group": "I4/mmm", "share_of_atoms": 0.43, "formation_energy_eV_per_atom": -0.42, "structure_is_from": "the Materials Project"}, {"formula": "Sr2ZnBi2", "space_group": "Ibam", "share_of_atoms": 0.25, "formation_energy_eV_per_atom": -0.863, "structure_is_by_analogy": true}, {"formula": "Sr4Zn51", "space_group": "R-3", "share_of_atoms": 0.192, "formation_energy_eV_per_atom": -0.219, "structure_is_from": "the Materials Project"}, {"formula": "Ge", "share_of_atoms": 0.128}], "energy_above_that_mixture_meV_per_atom": 70}, "notes_on_the_results": {"notes": ["The formation energy is relative to fcc Sr (ferromagnetic in r²SCAN, unlike the real metal; the moments lower that metal by about 8 meV per Sr atom), hcp Zn, diamond Ge and rhombohedral Bi.", "No lower state came from starting with parallel spins."]}, "run_times": {"relaxation_and_ground_state": ["The learned potential PET-MAD, first guess at the structure, which DFT may not use (10 atoms): 10 s on 4 vCPUs (AMD EPYC).", "r²SCAN single point, 5 runs (10 atoms): from 14 s (144 k-points, light settings) to 28 s (384 k-points) on 4 vCPUs (AMD EPYC), summing to 1.7 min.", "r²SCAN relaxation (10 atoms, 192 k-points, 5 steps): 13 s on 16 vCPUs (AMD EPYC).", "r²SCAN single point with band energies (10 atoms, 196 k-points, bands at 121 k-points): 16 s on 16 vCPUs (AMD EPYC).", "r²SCAN single point with density of states (10 atoms, 147 k-points, 1,176-point k-mesh for the density of states): 16 s on 16 vCPUs (AMD EPYC).", "r²SCAN+SOC single point with density of states (10 atoms, 147 k-points, 1,176-point k-mesh for the density of states): 41 s on 16 vCPUs (AMD EPYC).", "Together these used 30 vCPU-minutes."]}}